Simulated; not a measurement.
{"formula": "Fe2VSn", "space_group": "Fm-3m", "property": "relaxed structure and ground state", "method": {"name": "AM05", "program": "VASP 6.6.1", "in_general": "The crystal is relaxed with density functional theory in VASP, a plane-wave PAW code, using AM05, a GGA functional, with spin. DFT starts from a learned potential's guess (PET-MAD or PET-OMat) where that lies near the starting structure, and from the starting structure too where the guess goes far. A few collinear magnetic orders are tried wherever a moment survives, and the relaxation keeps the starting symmetry unless such an order lowers it. All this is at 0 K, for perfectly ordered crystals, without zero-point energy, spin–orbit coupling, a Hubbard U or long-range dispersion forces. VASP gives the energies, forces and stresses, and our own optimiser moves the atoms and the cell, with the stress corrected for the finite cutoff."}, "values": {"volume_Å3_per_atom": 12.93, "density_g_per_cm3": 9.03, "formation_energy_eV_per_atom": -0.08, "band_gap_eV": 0.0, "magnetic_order": "antiferromagnetic", "net_spin_moment_μB_per_formula_unit": 0.0, "largest_atomic_spin_moment_μB": 1.18}, "structure": {"cell": {"a": 5.915}, "sites": [["Fe", "8c", 0.25, 0.25, 0.25], ["V", "4a", 0, 0, 0], ["Sn", "4b", 0.5, 0.5, 0.5]], "relaxed_in": "AM05", "starting_structure": "a measured one from the Crystallography Open Database", "before_relaxation": {"space_group": "Fm-3m", "cell": {"a": 5.959}, "sites": [["Fe", "8c", 0.25, 0.25, 0.25], ["V", "4a", 0, 0, 0], ["Sn", "4b", 0.5, 0.5, 0.5]]}}, "measured": ["Measured at an unlisted temperature: a = 5.959 Å (Buschow et al., Journal of Magnetism and Magnetic Materials 38, 1, 1983; COD 1523356). The relaxed volume is 2.2% smaller."], "notes_on_the_results": {"notes": ["Relaxed Fe₂VSn: space group Fm-3m, 4 atoms in the primitive cell, 12.93 Å³ per atom, 9.03 g/cm³", "Neighbours: Fe has 4 Sn at 2.56 Å, 4 V at 2.56 Å and 6 Fe at 2.96 Å. V has 8 Fe at 2.56 Å and 6 Sn at 2.96 Å. Sn has 8 Fe at 2.56 Å and 6 V at 2.96 Å.", "Formation energy: −0.080 eV per atom, from hcp Fe (space group P6_3/mmc, antiferromagnetic in AM05, unlike the real metal; AM05 puts this form 46 meV per atom lower than bcc Fe), bcc V (space group Im-3m) and grey Sn (space group Fd-3m).", "Magnetism: antiferromagnetic, with no net moment. Spins are opposed in 1/3 of the Fe–Fe pairs at 2.96 Å and in 2/3 at 4.18 Å. The spins form alternating (100) layers, 3.0 Å apart. The moments within atomic spheres, whose radii are about 0.4 of each atom's shortest bond and so grow with it, are Fe ±1.18 μB.", "This is the lowest state found from 13 collinear starts. On the structure relaxed from parallel spins, rougher runs with fewer k-points give the states these energies in meV per Fe, by the share of Fe–Fe pairs that are opposed: this order (1/3 at 2.95 Å), −32; parallel (0.6 μB on Fe), 0; 2/3 at 2.95 Å (0.7 μB on Fe), +9.3; half at 2.95 Å (0.7 μB on Fe), +21. With each relaxed and with the full k-points, this state lies 46 meV per Fe below parallel spins. The list leaves out further states, from +23 up.", "This order strains the crystal by up to 2.5%, which is averaged out in the structure above.", "Band gap (AM05): none, so it is a metal. The density of states at the Fermi level, averaged over about 0.1 eV, is 0.56 per eV per atom."]}, "run_times": {"this_calculation": ["VASP, AM05 single point, 19 runs: from 19 s (4 atoms, 432 k-points, light settings) to 2.0 min (8 atoms, 216 k-points, spin-polarised, light settings) on 16 vCPUs, summing to 19 min.", "The learned potential PET-OMat, finite-difference Hessian to precondition DFT's relaxation, 7 runs: from 6 s to 7 s (both of those: 4 atoms) on 4 vCPUs (Intel Xeon), summing to 47 s.", "VASP, AM05 relaxation, 7 runs (spin-polarised): from 95 s (4 atoms, 7×7×7 k-mesh, 3 steps) to 10 min (8 atoms, 245 k-points, 7 steps) on 16 vCPUs, summing to 28 min.", "VASP, AM05 single point with band energies (8 atoms, 490 k-points, bands at 123 k-points, spin-polarised): 6.1 min on 16 vCPUs (AMD EPYC).", "Together these used 14 vCPU-hours."]}}